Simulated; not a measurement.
{"series": "Core levels after adsorption of F on the metals, nitrides and oxides that meet in selective deposition", "what_changes": "the surface", "about": "These values are gathered from the members' own records, and the series may have further members that aren't given here. A pair of members is compared in the methods that have both. The methods disagree on it if two put it in opposite orders, each by more than any stated margin, and it's otherwise too close to tell if one is within that margin. Signs are counted likewise. A percentage is null where the mean size is within the margin. Agreement between methods doesn't show that they're right.", "quantities": [{"quantity": "F 1s binding energy from the Fermi level, in eV", "methods_and_checks": ["Plane-wave PAW DFT in VASP 6.6.1, as the difference of total energies with and without a core hole, corrected on a surface for the hole's periodic images. Each functional takes the same structure, which r²SCAN+rVV10 in our DFT code relaxed, mostly from a learned potential's proposal. Each element's binding energies are tied to one measured line, so the functionals' agreement on their size shows little, and it's their changes between members that test them. The runs have a frozen core, and on our test molecules r²SCAN's 2p shifts of Al, Si, P and S were on average 6 to 7% larger than all-electron PySCF's, by up to 0.6 eV, and some metals' were off by as large a share or more. A small shift whose initial- and final-state parts nearly cancel can be off by a larger one. A member with unlike atoms of an element gives the sort that its note names. Unless the quantity names an element, that atom can be of another element from one member to the next, as the one that binds comes first. Outside metals each face has its own zero, its vacuum level, so a change of binding energy between faces includes that of their potentials, and spectra wouldn't show it as it stands. Members can differ in their site and coverage, and their own records have the known errors."], "members": [{"member": "bare Cu(111)", "note": "1s of F, bonded to 3 Cu of the surface; its sort is unchecked against measurements", "r²SCAN": 683.06, "RPBE": 683.08, "PBEsol": 683.15}, {"member": "bare Co(0001)", "note": "1s of F, bonded to 3 Co of the surface; its sort is unchecked against measurements", "r²SCAN": 683.77, "RPBE": 683.77, "PBEsol": 683.87}, {"member": "bare Ru(0001)", "note": "1s of F, bonded to 3 Ru of the surface; its sort is unchecked against measurements", "r²SCAN": 683.15, "RPBE": 683.18, "PBEsol": 683.3}, {"member": "Ru(0001), with a quarter layer of O in hcp hollows (2×2)", "note": "1s of F, bonded to Ru of the surface; its sort is unchecked against measurements", "r²SCAN": 681.98, "RPBE": 682.09, "PBEsol": 682.17}, {"member": "bare Mo(110)", "note": "1s of F, bonded to 3 Mo of the surface; its sort is unchecked against measurements", "r²SCAN": 684.64, "RPBE": 684.59, "PBEsol": 684.72}, {"member": "Mo(110), with half a layer of O in threefold hollows (2×1)", "note": "1s of F, bonded to 3 Mo of the surface; its sort is unchecked against measurements", "r²SCAN": 684.35, "RPBE": 684.31, "PBEsol": 684.45}, {"member": "bare W(110)", "note": "1s of F, bonded to 2 W of the surface; its sort is unchecked against measurements", "r²SCAN": 684.23, "RPBE": 684.26, "PBEsol": 684.37}, {"member": "bare TiN(100)", "note": "1s of F, bonded to Ti of the surface; its sort is unchecked against measurements", "r²SCAN": 684.04, "RPBE": 683.96, "PBEsol": 683.97}, {"member": "TiN(111), with a full layer of O in the places of the next N, and H on one O in three", "note": "1s of F, bonded to Ti of the surface; its own record has a doubt; its sort is unchecked against measurements. With a hole in every cell the work function is under 2 eV, so the species probably draws too many electrons.", "r²SCAN": 685.3, "RPBE": 685.21, "PBEsol": 685.24}], "agreement": {"margin": 0.1, "all methods": {"on_each_member's_sign": {"agree": 9, "disagree": 0}, "on_each_pair's_order": {"agree": 33, "disagree": 0, "too_close_to_tell": 3}}, "RPBE against r²SCAN": {"on_each_member's_sign": {"agree": 9, "disagree": 0}, "on_each_pair's_order": {"agree": 34, "disagree": 0, "too_close_to_tell": 2}, "mean_difference": -0.00778, "mean_absolute_difference_as_percent_of_the_mean_size": 0.0, "mean_absolute_difference_in_changes_between_members_as_percent_of_their_mean_size": 6.5}, "PBEsol against r²SCAN": {"on_each_member's_sign": {"agree": 9, "disagree": 0}, "on_each_pair's_order": {"agree": 33, "disagree": 0, "too_close_to_tell": 3}, "mean_difference": 0.08, "mean_absolute_difference_as_percent_of_the_mean_size": 0.0, "mean_absolute_difference_in_changes_between_members_as_percent_of_their_mean_size": 8.6}}}, {"quantity": "shift from the substrate's own line, of a surface atom that the species has changed, in eV", "methods_and_checks": ["Plane-wave PAW DFT in VASP 6.6.1, as the difference of total energies with and without a core hole, corrected on a surface for the hole's periodic images. Each functional takes the same structure, which r²SCAN+rVV10 in our DFT code relaxed, mostly from a learned potential's proposal. Each element's binding energies are tied to one measured line, so the functionals' agreement on their size shows little, and it's their changes between members that test them. The runs have a frozen core, and on our test molecules r²SCAN's 2p shifts of Al, Si, P and S were on average 6 to 7% larger than all-electron PySCF's, by up to 0.6 eV, and some metals' were off by as large a share or more. A small shift whose initial- and final-state parts nearly cancel can be off by a larger one. A member with unlike atoms of an element gives the sort that its note names. Unless the quantity names an element, that atom can be of another element from one member to the next, as the one that binds comes first. Outside metals each face has its own zero, its vacuum level, so a change of binding energy between faces includes that of their potentials, and spectra wouldn't show it as it stands. Members can differ in their site and coverage, and their own records have the known errors."], "members": [{"member": "bare Cu(111)", "note": "2p3/2 of surface Cu bonded to 9 Cu, and to F of the species; its sort is unchecked against measurements", "r²SCAN": -0.46, "RPBE": -0.47, "PBEsol": -0.47}, {"member": "bare Co(0001)", "note": "2p3/2 of surface Co bonded to 9 Co, and to F of the species; its own record has a doubt; its sort is unchecked against measurements", "r²SCAN": -0.11, "RPBE": -0.18, "PBEsol": -0.2}, {"member": "bare Ru(0001)", "note": "3d5/2 of surface Ru bonded to 9 Ru, and to F of the species; its sort is unchecked against measurements", "r²SCAN": -0.27, "RPBE": -0.26, "PBEsol": -0.23}, {"member": "Ru(0001), with a quarter layer of O in hcp hollows (2×2)", "note": "3d5/2 of surface Ru bonded to 9 Ru, and to F of the species; its sort is unchecked against measurements", "r²SCAN": 0.03, "RPBE": 0.04, "PBEsol": 0.07}, {"member": "bare Mo(110)", "note": "3d5/2 of surface Mo bonded to 10 Mo, and to F of the species; its sort is unchecked against measurements", "r²SCAN": -0.07, "RPBE": -0.1, "PBEsol": -0.09}, {"member": "Mo(110), with half a layer of O in threefold hollows (2×1)", "note": "3d5/2 of surface Mo bonded to O and 10 Mo, and to F of the species; its sort is unchecked against measurements", "r²SCAN": 0.24, "RPBE": 0.19, "PBEsol": 0.2}, {"member": "bare W(110)", "note": "4f7/2 of surface W bonded to 10 W, and to F of the species; its sort is unchecked against measurements", "r²SCAN": 0.03, "RPBE": 0.03, "PBEsol": 0.04}, {"member": "bare TiN(100)", "note": "2p3/2 of surface Ti bonded to 5 N, and to F of the species; its sort is unchecked against measurements", "r²SCAN": 0.89, "RPBE": 0.79, "PBEsol": 0.78}, {"member": "TiN(111), with a full layer of O in the places of the next N, and H on one O in three", "note": "2p3/2 of surface Ti bonded to 3 O, and to F of the species; its sort is unchecked against measurements", "r²SCAN": 1.26, "RPBE": 1.17, "PBEsol": 1.16}, {"member": "Si(100)-(2×1), with one H on each dimer atom", "note": "2p3/2 of surface Si bonded to H and 2 Si, and to F of the species; its sort is unchecked against measurements", "r²SCAN": 1.39, "HSE06": 1.37, "PBEsol": 1.18}, {"member": "amorphous SiO₂ with 4.1 OH per nm²", "note": "2p3/2 of surface Si bonded to 3 O, and to F of the species; its sort is unchecked against measurements", "r²SCAN": 0.7, "HSE06": 0.71, "PBEsol": 0.71}, {"member": "α-cristobalite SiO₂(101) with 4.9 single silanols per nm²", "note": "2p3/2 of surface Si bonded to 3 O, and to F of the species; its sort is unchecked against measurements", "r²SCAN": 0.48, "HSE06": 0.48, "PBEsol": 0.47}, {"member": "amorphous SiO₂ with 4.1 Si–CH₃ per nm²", "note": "2p3/2 of surface Si bonded to 4 O, and to F of the species; its sort is unchecked against measurements", "r²SCAN": 0.17, "HSE06": 0.32, "PBEsol": 0.03}], "agreement": {"margin": 0.1, "all methods": {"on_each_member's_sign": {"agree": 9, "disagree": 0, "too_close_to_tell": 4}, "on_each_pair's_order": {"agree": 68, "disagree": 0, "too_close_to_tell": 10}}, "PBEsol against r²SCAN": {"on_each_member's_sign": {"agree": 9, "disagree": 0, "too_close_to_tell": 4}, "on_each_pair's_order": {"agree": 68, "disagree": 0, "too_close_to_tell": 10}, "mean_difference": -0.0485, "mean_absolute_difference_as_percent_of_the_mean_size": 13.6, "mean_absolute_difference_in_changes_between_members_as_percent_of_their_mean_size": 13.0}, "RPBE against r²SCAN": {"on_each_member's_sign": {"agree": 6, "disagree": 0, "too_close_to_tell": 3}, "on_each_pair's_order": {"agree": 31, "disagree": 0, "too_close_to_tell": 5}, "mean_difference": -0.0367, "mean_absolute_difference_as_percent_of_the_mean_size": 11.0, "mean_absolute_difference_in_changes_between_members_as_percent_of_their_mean_size": 8.2}, "HSE06 against r²SCAN": {"on_each_member's_sign": {"agree": 4, "disagree": 0}, "on_each_pair's_order": {"agree": 6, "disagree": 0}, "mean_difference": 0.035, "mean_absolute_difference_as_percent_of_the_mean_size": 6.6, "mean_absolute_difference_in_changes_between_members_as_percent_of_their_mean_size": 13.4}}}, {"quantity": "F 1s binding energy from the clean face's vacuum level, in eV", "methods_and_checks": ["Plane-wave PAW DFT in VASP 6.6.1, as the difference of total energies with and without a core hole, corrected on a surface for the hole's periodic images. Each functional takes the same structure, which r²SCAN+rVV10 in our DFT code relaxed, mostly from a learned potential's proposal. Each element's binding energies are tied to one measured line, so the functionals' agreement on their size shows little, and it's their changes between members that test them. The runs have a frozen core, and on our test molecules r²SCAN's 2p shifts of Al, Si, P and S were on average 6 to 7% larger than all-electron PySCF's, by up to 0.6 eV, and some metals' were off by as large a share or more. A small shift whose initial- and final-state parts nearly cancel can be off by a larger one. A member with unlike atoms of an element gives the sort that its note names. Unless the quantity names an element, that atom can be of another element from one member to the next, as the one that binds comes first. Outside metals each face has its own zero, its vacuum level, so a change of binding energy between faces includes that of their potentials, and spectra wouldn't show it as it stands. Members can differ in their site and coverage, and their own records have the known errors."], "members": [{"member": "Si(100)-(2×1), with one H on each dimer atom", "note": "1s of F, bonded to Si of the surface; its sort is unchecked against measurements", "r²SCAN": 690.23, "HSE06": 690.11, "PBEsol": 690.12}, {"member": "amorphous SiO₂ with 4.1 OH per nm²", "note": "1s of F, bonded to Si of the surface; its sort is unchecked against measurements", "r²SCAN": 693.0, "HSE06": 692.97, "PBEsol": 692.91}, {"member": "α-cristobalite SiO₂(101) with 4.9 single silanols per nm²", "note": "1s of F, bonded to Si of the surface; its sort is unchecked against measurements", "r²SCAN": 692.33, "HSE06": 692.26, "PBEsol": 692.3}, {"member": "amorphous SiO₂ with 4.1 Si–CH₃ per nm²", "note": "1s of F, bonded to Si of the surface; its sort is unchecked against measurements", "r²SCAN": 690.73, "HSE06": 690.69, "PBEsol": 690.62}], "agreement": {"margin": 0.1, "all methods": {"on_each_member's_sign": {"agree": 4, "disagree": 0}, "on_each_pair's_order": {"agree": 6, "disagree": 0}}, "HSE06 against r²SCAN": {"on_each_member's_sign": {"agree": 4, "disagree": 0}, "on_each_pair's_order": {"agree": 6, "disagree": 0}, "mean_difference": -0.065, "mean_absolute_difference_as_percent_of_the_mean_size": 0.0, "mean_absolute_difference_in_changes_between_members_as_percent_of_their_mean_size": 3.0}, "PBEsol against r²SCAN": {"on_each_member's_sign": {"agree": 4, "disagree": 0}, "on_each_pair's_order": {"agree": 6, "disagree": 0}, "mean_difference": -0.085, "mean_absolute_difference_as_percent_of_the_mean_size": 0.0, "mean_absolute_difference_in_changes_between_members_as_percent_of_their_mean_size": 2.6}}}]}